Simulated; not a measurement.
{"formula": "Eu5Cr2O12", "space_group": "C2/m", "property": "relaxed structure and formation energy", "method": {"name": "r²SCAN", "program": "dft", "known_error": "On oxides and halides in our tests, it missed measured formation enthalpies by 0.07 eV per atom and volumes by 1% on average. Its competing phases and elements may have used any of our builds. Put on one zero, their energies agreed within 0.13 meV per atom in nine of ten, but about one magnetic run in fifty ended in another state."}, "notes": ["A learned potential took the relaxation's first steps, and DFT finished it. No distortion of lower symmetry was looked for, except any that an order of spins or orbitals brings, so the crystal may be unstable against one.", "The hull is built from a list of measured and predicted phases of these elements, in the same method. Most of those were relaxed by a learned potential and then loosely by DFT, which in a few left the potential's cell as it was.", "In our tests the cohesive energies of 22 transition metals missed by 0.4 eV per atom on average, and a compound carries its elements' errors in proportion.", "A label such as Eu1 counts that element's sites, in the structure's order.", "Our list of phases has no other structure of this formula, so none was compared.", "r²SCAN can make the volume of a compound of divalent Eu 5% too small. It also binds trivalent Eu too weakly, by about 0.6 eV for each Eu atom beyond its usual error, in our test against measurement.", "r²SCAN can give a metal moments that are too large, or that the real one lacks, and can choose the wrong order."], "caution": "Some of these results are doubtful; see the notes after them.", "values": {"formation_energy_eV_per_atom": -2.822, "energy_above_hull_meV_per_atom": 36, "cohesive_energy_eV_per_atom": 5.56, "band_gap_eV": 0.0, "states_at_fermi_level_per_eV_per_atom": 0.27, "unenhanced_sommerfeld_coefficient_mJ_per_K2_per_mol_of_atoms": 0.63, "density_g_per_cm3": 6.93, "volume_Å3_per_atom": 13.32, "magnetic_order": "ferromagnetic", "kind_of_order_is_decided_in_this_method": true, "net_moment_μB_per_formula_unit": 33.0, "dimensions_of_bonding": 3, "is_polar": false, "nearest_neighbours_Å": {"Cr–O": 1.83, "Eu–O": 2.31}, "neighbours": {"Eu1": "6 O (4 at 2.32 and 2 at 2.45 Å) [EuO₆ octahedron, angles 77 to 103°]", "Eu2 and Eu3": "7 O at 2.31 to 2.42 Å", "Cr": "6 O (2 at 1.83, 2 at 1.87 and 2 at 1.99 Å) [CrO₆ octahedron, angles 82 to 97°]", "O1": "2 Cr at 1.87 Å (96° apart) and 1 Eu at 2.45 Å", "O2": "2 Cr at 1.99 Å (98° apart) and 2 Eu at 2.31 and 2.33 Å", "O3": "4 Eu (2 at 2.32 and 2 at 2.34 Å)", "O4": "1 Cr at 1.83 Å and 3 Eu (1 at 2.39, 1 at 2.41 and 1 at 2.42 Å)"}, "shortest_distances_of_other_pairs_Å": {"Cr–Cr": 2.79, "Eu–Cr": 3.31, "Eu–Eu": 3.54}, "lowest_mixture_of_other_formulas": [{"formula": "EuCrO4", "space_group": "I4_1/amd", "share_of_atoms": 0.474, "formation_energy_eV_per_atom": -2.618, "structure_is_from": "the Materials Project"}, {"formula": "Eu2O3", "space_group": "Ia-3", "share_of_atoms": 0.395, "formation_energy_eV_per_atom": -3.137}, {"formula": "EuCrO3", "space_group": "Pnma", "share_of_atoms": 0.132, "formation_energy_eV_per_atom": -2.88, "structure_is_from": "the Materials Project"}], "energy_above_that_mixture_meV_per_atom": 36}, "structure": {"cell": {"a": 12.355, "b": 5.803, "c": 7.398, "beta": 107.33}, "sites": [["Eu", "2a", 0, 0, 0], ["Eu", "4i", 0.3102, 0, 0.1449], ["Eu", "4i", 0.311, 0, 0.6669], ["Cr", "4h", 0, 0.2403, 0.5], ["O", "4i", 0.0007, 0, 0.6691], ["O", "4i", 0.4998, 0, 0.6754], ["O", "8j", 0.1541, 0.2488, 0.0783], ["O", "8j", 0.1548, 0.261, 0.5763]], "relaxed_in": "r²SCAN", "before_relaxation": {"source": "a guess, made by putting other elements into another crystal's structure, and relaxing or resizing it with learned potentials", "space_group": "C2/m", "cell": {"a": 12.364, "b": 5.807, "c": 7.387, "beta": 107.29}, "sites": [["Eu", "2a", 0, 0, 0], ["Eu", "4i", 0.3106, 0, 0.1447], ["Eu", "4i", 0.3116, 0, 0.6677], ["Cr", "4h", 0, 0.2399, 0.5], ["O", "4i", 0.0011, 0, 0.6704], ["O", "4i", 0.4997, 0, 0.6738], ["O", "8j", 0.1539, 0.2494, 0.0778], ["O", "8j", 0.1549, 0.2596, 0.5764]]}}, "notes_on_the_results": {"notes": ["The states at the Fermi level are averaged over about 0.1 eV. Its bands overlap so little that this average may be what gives it most of them, so they and the Sommerfeld coefficient are only rough.", "Through its 6 O, Eu1 shares edges with 2 Eu, and corners with 8 Eu (Eu–O–Eu 122°) and 4 Cr. Through its 7 O, Eu2 shares edges with 7 Eu and 2 Cr, and corners with 3 Eu. Through its 7 O, Eu3 shares edges with 6 Eu and 2 Cr, and corners with 3 Eu and 2 Cr. Through its 6 O, Cr shares edges with 4 Eu and 2 Cr, and corners with 4 Eu.", "The formation energy is relative to distorted bcc Eu (antiferromagnetic in r²SCAN), antiferromagnetic bcc Cr and O₂ molecules.", "The relaxed crystal is itself among the listed phases, one built by analogy with a form of Eu₅Mo₂O₁₂.", "Its Eu has a moment of about 6 μB, which marks it as trivalent, or nearly so. The real trivalent ion has no moment in its ground state, since its orbital moment, which is left out here, cancels its spin. r²SCAN also puts its one empty majority-spin 4f level at or just above the Fermi level, which closes any real gap or makes it far too narrow.", "It has no gap, as the valence and conduction bands overlap, by at least 0.05 eV. r²SCAN puts europium's filled 4f states too high, which often closes a gap, and then makes its magnetic order unreliable. In that functional the crystal's electrons nearly fill whole bands, so the real one may well be a semiconductor."]}, "run_times": {"relaxation_and_ground_state": ["The learned potential PET-OMat, first guess at the structure, which DFT may not use (19 atoms): 9 s on 4 vCPUs (AMD EPYC).", "r²SCAN single point (19 atoms, 36 k-points, spin-polarised): 34 s on 4 vCPUs (Intel Xeon).", "r²SCAN single point, 54 runs (spin-polarised): from 5 s (19 atoms, 72 k-points, light settings) to 2.9 min (38 atoms, 200 k-points) on 16 vCPUs, summing to 22 min.", "r²SCAN relaxation, 2 runs (spin-polarised): 28 s (19 atoms, 180 k-points, 6 steps) and 3.9 min (38 atoms, 100 k-points, 9 steps) on 16 vCPUs.", "r²SCAN single point with band energies, 4 runs (19 atoms, 400 k-points, spin-polarised): from 32 s (bands at 17 k-points) to 1.9 min (bands at 43 k-points) on 16 vCPUs, summing to 4.6 min.", "Together these used 8.2 vCPU-hours."]}}